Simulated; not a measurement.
{"formula": "C14H12Br2O6Zn", "space_group": "C2/c", "property": "refractive index and optical absorption", "method": {"name": "r²SCAN+rVV10 by independent particles, moved to HSE06's gap, without excitons, local fields, phonons or spin–orbit coupling", "program": "dft", "known_error": "In our tests on three crystals of molecules or rare-gas atoms the refractive index was 6 to 9% too high, partly because their relaxed cells are denser than the measured ones."}, "notes": ["The onsets rest on HSE06's gap, which is too narrow in such crystals, and leave out excitons, which lower a real edge and so take back much of that error, or reverse it. In our two tests, that gap lay 0.3 and 0.4 eV above the measured edge of absorption.", "Coordinates of k are in the reciprocal axes of the conventional cell.", "The remaining notes are on the crystal's structure and ground state.", "In a crystal of molecules, the gap in r²SCAN+rVV10 was typically 35 to 45% narrower than by G₀W₀ in our tests."], "values": {"refractive_index_at_long_wavelengths": 1.79, "electronic_permittivity": 3.22, "refractive_index_at_589_nm": 1.84, "refractive_index_at_589_nm_by_polarisation": {"along b": 1.82, "at 44° from a": 1.84, "at 29° from c": 1.87}, "birefringence_at_long_wavelengths": 0.054, "birefringence_at_589_nm": 0.047, "abbe_number": 21, "onset_of_direct_absorption_at_1_per_μm_eV": 4.42, "onset_above_band_gap_eV": 0.01, "onset_of_direct_absorption_at_10_per_μm_eV": 4.42, "direct_absorption_at_589_nm_per_μm": 0, "efficiency_of_an_ideal_solar_cell_0.5_μm_thick_by_direct_absorption_percent": 0.0}, "structure": {"cell": {"a": 26.244, "b": 4.995, "c": 11.915, "beta": 104.89}, "sites": [["Zn", "4e", 0, 0.0543, 0.25], ["H", "8f", 0.0322, 0.2284, 0.5854], ["H", "8f", 0.0442, 0.389, 0.707], ["H", "8f", 0.0617, 0.3544, 0.0878], ["H", "8f", 0.1265, 0.0265, 0.1926], ["H", "8f", 0.1476, 0.4414, 0.8288], ["H", "8f", 0.2118, 0.1001, 0.9301], ["C", "8f", 0.0628, 0.3691, 0.3959], ["C", "8f", 0.0956, 0.3072, 0.0559], ["C", "8f", 0.1013, 0.426, 0.9541], ["C", "8f", 0.1315, 0.1187, 0.1138], ["C", "8f", 0.143, 0.3493, 0.9081], ["C", "8f", 0.1729, 0.0478, 0.0673], ["C", "8f", 0.1791, 0.159, 0.9646], ["O", "8f", 0.0306, 0.2215, 0.6676], ["O", "8f", 0.0332, 0.2497, 0.4468], ["O", "8f", 0.0598, 0.3175, 0.2885], ["Br", "8f", 0.2213, 0.2123, 0.6484]], "relaxed_in": "r²SCAN+rVV10", "starting_structure": "a measured one from the Crystallography Open Database"}, "ground_state": {"method": "r²SCAN+rVV10", "program": "dft", "energy_above_hull_meV_per_atom": 201, "magnetic_order": "none"}, "notes_on_the_results": {"notes": ["Every transition is moved up by 0.77 eV, which makes the least direct gap 4.42 eV, as in HSE06. That is also its band gap.", "The transition across r²SCAN+rVV10's least direct gap, at the zone-boundary point k = (0.5, 0.5, −0.5), is allowed: its Kane energy 2|p|²/m is 1.75 eV, as a mean over polarisations. That is summed over the 4 transitions within about 0.03 eV of the lowest. Another strong transition lies only 0.08 eV higher, and isn't counted.", "Some polarisation reaches 1 per μm at 4.42 eV, and at 4.94 eV all of them do, a spread of 0.52 eV. The first polarisation lies along b and the last at 16° from c, 90° apart.", "Up to 11 eV, the mean ε₂, smoothed by 0.1 eV, has 5 peaks, of which the lowest in energy and the most prominent are 3.3 at 4.6 eV, 3.1 at 6.1 eV, 2.0 at 7.9 eV and 3.2 at 9.4 eV."]}, "run_times": {"this_property": ["HSE06 single point with band energies (70 atoms, 10 k-points, bands at 5 k-points): 27 s on 32 vCPUs (AMD EPYC).", "r²SCAN+rVV10 single point with independent-particle optics (70 atoms, 24 k-points, 12-point k-mesh for the optics, 307 bands, k·p interpolation between the k-points): 1.8 min on 16 vCPUs (Intel Xeon).", "r²SCAN+rVV10 single point with independent-particle optics (70 atoms, 24 k-points, 1 k-point for the optics, 109 empty bands): 51 s on 16 vCPUs (Intel Xeon).", "Together these used 56 vCPU-minutes."]}}